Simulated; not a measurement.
{"formula": "Ir3Si5", "space_group": "P2_1/c", "property": "band gap", "method": {"name": "HSE06, without phonons or spin–orbit coupling, but for the values that name the coupling", "program": "dft", "known_error": "In our tests on nine compounds of Pd, Pt or Ir without moments, none an oxide, fluoride or chloride, HSE06 missed the measured gap by 0.3 eV on average, either way."}, "notes": ["In our tests on eight semiconductors of Ru or Ir, HSE06's gaps were 0.3 eV wider than measured on average, and r²SCAN's were the nearer in six.", "HSE06's band edges were sought on its k-mesh, at points where the ground state's bands lie at or near their edges, and where its own levels pointed to a narrower gap. So a place that symmetry doesn't fix is usually taken from those bands, and is only rough.", "Coordinates of k are in the reciprocal axes of the conventional cell."], "structure": {"cell": {"a": 6.427, "b": 14.223, "c": 11.563, "beta": 116.51}, "sites": [["Ir", "4e", 0.0491, 0.2475, 0.2557], ["Ir", "4e", 0.0801, 0.5432, 0.2725], ["Ir", "4e", 0.2332, 0.6642, 0.9941], ["Ir", "4e", 0.236, 0.6662, 0.6329], ["Ir", "4e", 0.4283, 0.0983, 0.1111], ["Ir", "4e", 0.4324, 0.0933, 0.6033], ["Si", "4e", 0.0482, 0.1495, 0.0912], ["Si", "4e", 0.0732, 0.1573, 0.4316], ["Si", "4e", 0.1339, 0.1094, 0.6716], ["Si", "4e", 0.1387, 0.1133, 0.8912], ["Si", "4e", 0.2569, 0.5105, 0.924], ["Si", "4e", 0.2587, 0.5123, 0.7052], ["Si", "4e", 0.328, 0.5566, 0.165], ["Si", "4e", 0.3507, 0.5627, 0.5086], ["Si", "4e", 0.3827, 0.7482, 0.8562], ["Si", "4e", 0.4473, 0.2197, 0.3066]], "relaxed_in": "r²SCAN", "starting_structure": "a calculated one from the Materials Project"}, "values": {"band_gap_eV": 1.5, "gap_type": "indirect, but nearly direct", "valence_top_at": "near k = (0.35, 0.44, 0.21)", "conduction_bottom_at": "near k = (0.36, 0.05, 0.18)", "least_direct_gap_eV": 1.52, "least_direct_gap_at": "near k = (0.39, 0.17, 0.18)", "band_gap_with_spin_orbit_eV": 1.44}, "measured": ["Measured: band gap 1.2 eV (direct, optical)."], "ground_state": {"method": "r²SCAN", "program": "dft", "energy_above_hull_meV_per_atom": 0, "band_gap_eV": 1.09, "band_gap_with_spin_orbit_eV": 1.03, "magnetic_order": "none"}, "notes_on_the_results": {"notes": ["At their nearest, the two edges' k-points lie 0.17 Å⁻¹ apart.", "HSE06 with spin–orbit coupling gave no result. By the plan of the DFT code, the quick way to the hybrid's levels with spin–orbit coupling needs more memory than this cell's run had here, and no run with more gave a result. Another build or program may need far less.", "The gap with spin–orbit coupling is HSE06's, less the 0.06 eV that the coupling takes from the gap in r²SCAN on this structure."]}, "run_times": {"this_property": ["HSE06 single point with band energies, 2 runs (64 atoms, 6 k-points, bands at 3 k-points): 62 to 78 s each on 32 vCPUs (AMD EPYC).", "The DFT code, check of an input that wasn't run, unfinished: 46 s on 32 vCPUs (Intel Xeon).", "r²SCAN+SOC single point with band energies (64 atoms, 12 k-points, with a search for the band edges over many further k-points): 1.9 min on 16 vCPUs (AMD EPYC).", "Together these used 2.2 vCPU-hours.", "Of these, the runs added for a study of the band edges with spin–orbit coupling (methods run: r²SCAN+SOC) used 31 vCPU-minutes.", "A calculation may also rest on runs that weren't added for it."]}}